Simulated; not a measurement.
{"material": "I-4 Ni₃P(110) on Pm-3m ScAl₃(100)", "family": "joints between two conductors", "design": {"substrate": "ScAl3", "film": "Ni3P", "fit": 1}, "method": "One abrupt interface between two stoichiometric slabs in vacuum, at 0 K, with the film strained to the substrate. Indices are on the axes of each space group's standard setting. Each crystal was relaxed beforehand in r²SCAN+rVV10 in VASP. The learned potential PET-MAD ranked its faces and endings, and with D3 chose the arrangement, and but for magnetic metals and some other magnets set the film's thinning and inner displacements and each slab's far face, which DFT holds as they are. r²SCAN+rVV10 in our DFT code (PAW, 480 eV, dipole correction) relaxed up to 6 Å on each side of the interface, and the same atoms of each slab alone, for up to three pairs of endings. The values are those of the pair with the highest work of separation less the cost of its two cuts, which is the potential's less what the bare slabs gain in DFT.", "check_against_measurements": {"summary": "The works were compared with published values for 30 pairs. The 6 pairs of solid elements, whose values rest on estimated surface energies, were 0.27 J/m² off (root mean square), but the 24 of a metal on a carbide, nitride or boride, mostly measured as liquid drops and then raised by 28% (the median by which the solid metals' calculated surface energies exceed their liquids' measured surface tensions), were 1.3 J/m² too high on average, and their differences hardly beat predicting none (1.15 against 1.26 J/m²). The work functions of 41 faces, nearly all of elements, were 0.31 eV off, and 0.11 eV too low on average. Works between other compounds, and the distance, are unchecked. About a fifth of the library was added after this comparison: most of its magnets, ordered alloys and semimetals, every crystal of over 24 atoms, and those with Pr, Nd or a noble gas.", "properties": {"work of separation": {"bar": "missed, with an error in a change of 1.18 J/m², against a bar of 0.45 and 1.44 for predicting no change", "least_change_taken_as_resolved": "1.45 J/m²"}, "contact potential": {"bar": "missed, with an error in a change of 0.41 eV, against a bar of 0.30 and 0.82 for predicting no change", "least_change_taken_as_resolved": "0.45 eV"}}}, "warnings": ["Nothing tests how far the two crystals would react in time, or whether this interface could be grown. Other faces, endings or oxygen contents can give very different values."], "caution": "Some of these results are doubtful; see the notes after them.", "substrate": {"formula": "ScAl3", "space_group": "Pm-3m", "lattice_lengths_A": [4.079, 4.079, 4.079], "face": "(100)", "cells_in_the_ending": 1, "outer_planes_before_relaxing": "Al₂, ScAl at 2.0 Å", "on_the_relaxed_bare_face": "each element's outermost atom lies at a depth of 0.0 Å for Al and 2.1 Å for Sc", "bare_work_function_eV": 4.44}, "film": {"formula": "Ni3P", "space_group": "I-4", "lattice_lengths_A": [8.844, 8.844, 4.317], "face": "(110)", "cells_in_the_ending": 1, "outer_planes_before_relaxing": "Ni₂, NiP at 0.4 Å, P at 1.0 Å, Ni at 1.3 Å", "on_the_relaxed_bare_face": "each element's outermost atom lies at a depth of 0.0 Å for Ni and 0.1 Å for P", "note": "The lattice lengths are the unstrained crystal's, and the bare levels the strained film's.", "bare_work_function_eV": 4.89}, "fit": "3 cells of Ni₃P(110) on 5 of ScAl₃(100), with [1-13] along [012], in 83.2 Å² and 156 atoms; the film is strained by +3.1% and −0.4% in the plane and −0.9% along its normal", "values": {"work_of_separation_J_per_m2": 2.99, "shortest_distance_across_A": 2.28, "contact_potential_eV": 0.45}, "standard_errors": {"work_of_separation_J_per_m2": 0.01, "contact_potential_eV": 0.34, "shortest_distance_across_A": 0.01}, "definitions": {"work_of_separation_J_per_m2": "The energy to part the interface into two relaxed slabs, with the film still strained.", "shortest_distance_across_A": "The shortest distance between an atom of the substrate and one of the film.", "contact_potential_eV": "The film's work function less the substrate's, on the bare faces that join.", "standard_errors": "Rough allowances for tied endings, a field in a slab, charge in r²SCAN's bands or a semimetal's gap on the k-mesh. They aren't statistical, and leave out the method's own error."}, "search": ["the learned potential PET-MAD, with D3's dispersion, relaxed 32 placings of 2 pairs of endings, and has a work of separation of 3.24 J/m² for this one", "ScAl₃ ends, before relaxing and in one cell of its face, in Al₂, ScAl at 2.0 Å", "Ni₃P ends, before relaxing and in one cell of its face, in Ni₂, NiP at 0.4 Å, P at 1.0 Å, Ni at 1.3 Å"], "other_endings": ["in the same DFT with ScAl₃ ending in ScAl, Al₂ at 2.0 Å, which ranks 0.03 J/m² behind: contact potential +1.12 eV and work of separation 2.97 J/m², with a bare work function of 3.77 eV for ScAl₃ and Ni–Al nearest across (its joined cell's furthest atom, of Al, moved 0.39 Å)", "another pair of endings ties with the first, in this ranking or in the potential's alone, so its values could have come first"], "bonding": "shortest distance across 2.28 Å (Ni–Al, the film's atom first); contacts within 1.17 times their covalent radii and 0.7 Å of both atoms' shortest: Ni–Al 33.7 per nm² at 2.28–2.85 Å, P–Al 2.4 per nm² at 2.48–2.61 Å", "structure": {"cell_A": [[4.079, 8.159, 0.0], [-8.159, 4.079, 0.0], [0.0, 0.0, 35.84]], "symbols": "Sc Al Al Al Sc Al Al Al Sc Al Al Al Sc Al Al Al Sc Al Al Al Sc Al Al Al Sc Al Al Al Sc Al Al Al Sc Al Al Al Sc Al Al Al Sc Al Al Al Sc Al Al Al Sc Al Al Al Sc Al Al Al Sc Al Al Al Ni Ni P Ni P Ni Ni Ni Ni Ni Ni P Ni P Ni Ni Ni Ni P Ni P Ni Ni Ni Ni Ni Ni P Ni P Ni Ni Ni Ni P Ni P Ni Ni Ni Ni Ni Ni P Ni P Ni Ni Ni Ni P Ni P Ni Ni Ni Ni Ni Ni P Ni P Ni Ni Ni Ni P Ni P Ni Ni Ni Ni Ni Ni P Ni P Ni Ni Ni Ni P Ni P Ni Ni Ni Ni Ni Ni P Ni P Ni Ni", "substrate_atoms": 60, "positions_from_the_learned_potential_A": [[-4.08, 4.08, 6.53], [-2.04, 6.12, 6.5], [-4.08, 6.12, 8.53], [-2.04, 4.09, 8.53], [-4.08, 4.08, 10.61], [-2.04, 6.12, 10.6], [-4.08, 6.11, 12.62], [-2.03, 4.06, 12.66], [-4.07, 4.07, 14.64], [-2.08, 6.12, 14.69], [-4.3, 6.2, 16.61], [-2.38, 4.13, 17.12], [-4.08, 8.16, 6.53], [-2.04, 10.2, 6.5], [-4.08, 10.2, 8.53], [-2.04, 8.17, 8.53], [-4.08, 8.16, 10.61], [-2.04, 10.2, 10.6], [-4.08, 10.22, 12.63], [-2.03, 8.16, 12.63], [-4.12, 8.18, 14.58], [-1.98, 10.18, 14.68], [-3.97, 10.17, 16.59], [-2.21, 8.11, 16.58], [-0.0, 0.0, 6.53], [-6.12, 6.12, 6.5], [0.0, 2.04, 8.53], [-6.12, 4.09, 8.53], [-0.0, 0.0, 10.61], [-6.12, 6.12, 10.6], [-0.01, 2.05, 12.65], [-6.12, 4.09, 12.64], [-8.12, 4.08, 14.71], [-6.13, 6.13, 14.6], [0.08, 2.06, 16.67], [-5.79, 3.95, 16.96], [-0.0, 4.08, 6.53], [2.04, 6.12, 6.5], [0.0, 6.12, 8.53], [2.04, 4.09, 8.53], [-0.0, 4.08, 10.61], [2.04, 6.12, 10.6], [-0.01, 6.1, 12.65], [2.01, 4.08, 12.64], [-0.03, 4.11, 14.75], [2.04, 6.13, 14.7], [-0.16, 6.19, 16.78], [-6.02, 8.34, 16.91], [-0.0, 8.16, 6.53], [-2.04, 2.04, 6.5], [-4.08, 2.04, 8.53], [2.04, 8.17, 8.53], [-0.0, 8.16, 10.61], [-2.04, 2.04, 10.6], [0.01, 10.19, 12.63], [2.06, 8.17, 12.66], [0.03, 8.11, 14.64], [-2.02, 2.03, 14.7], [0.13, 10.04, 16.69], [1.99, 7.87, 17.13], [0.48, 8.3, 29.34], [3.16, 8.16, 29.33], [1.79, 6.5, 29.18], [-7.14, 5.85, 29.1], [-0.22, 3.62, 28.83], [-1.63, 1.97, 28.32], [-0.08, 9.42, 27.31], [1.86, 7.82, 27.26], [0.1, 0.42, 26.99], [0.64, 2.88, 26.85], [-1.95, 1.97, 25.95], [1.3, 6.57, 25.61], [0.24, 8.45, 25.03], [-0.61, 3.49, 25.11], [2.7, 8.1, 24.74], [0.68, 1.63, 24.67], [1.34, 6.39, 23.4], [-1.45, 2.18, 23.4], [1.26, 8.65, 22.99], [0.29, 3.95, 23.03], [0.62, 1.78, 22.43], [3.25, 8.25, 22.11], [0.58, 7.41, 21.27], [-2.97, 1.74, 21.16], [-0.73, 2.54, 20.94], [-6.85, 4.92, 20.53], [2.69, 8.17, 19.77], [0.56, 8.69, 19.43], [0.83, 6.46, 18.9], [-0.05, 1.76, 19.11], [-2.14, 1.97, 18.39], [-0.01, 3.96, 18.13], [1.84, 4.22, 29.34], [-3.64, 8.16, 29.33], [-5.01, 6.5, 29.18], [-1.7, 9.92, 29.1], [-7.02, 3.62, 28.83], [-4.35, 10.13, 28.32], [1.28, 5.34, 27.31], [-4.94, 7.82, 27.26], [-2.62, 8.57, 26.99], [-2.08, 11.04, 26.85], [-4.67, 10.13, 25.95], [-5.5, 6.57, 25.61], [1.6, 4.37, 25.03], [-3.33, 11.65, 25.11], [-4.1, 8.1, 24.74], [-2.04, 9.79, 24.67], [-5.45, 6.39, 23.4], [-4.18, 10.35, 23.38], [-5.54, 8.64, 22.99], [-6.52, 3.98, 23.02], [-2.17, 9.99, 22.44], [-3.56, 8.25, 22.16], [-6.19, 7.34, 21.26], [2.5, 5.81, 21.16], [-3.38, 10.69, 20.74], [-1.4, 9.05, 20.69], [-4.05, 8.06, 19.83], [1.94, 4.47, 19.45], [-6.04, 6.33, 18.53], [-2.74, 9.57, 18.91], [-4.89, 10.11, 18.69], [-7.99, 4.09, 17.84], [-4.96, 4.22, 29.34], [-2.28, 4.08, 29.33], [-3.65, 2.42, 29.18], [-0.34, 5.85, 29.1], [-1.58, 7.69, 28.83], [-2.99, 6.05, 28.32], [-5.52, 5.34, 27.31], [-3.58, 3.74, 27.26], [-1.26, 4.5, 26.99], [-0.72, 6.96, 26.85], [-3.31, 6.05, 25.95], [-4.14, 2.49, 25.61], [-5.2, 4.37, 25.03], [-1.97, 7.57, 25.11], [-2.74, 4.02, 24.74], [-0.68, 5.71, 24.67], [-4.11, 2.31, 23.39], [-2.8, 6.26, 23.4], [-4.17, 4.56, 23.0], [-1.09, 8.06, 23.04], [-0.73, 5.88, 22.45], [-2.2, 4.19, 22.12], [-4.88, 3.34, 21.25], [-4.26, 5.8, 21.17], [-2.0, 6.63, 20.89], [-0.01, 4.85, 20.62], [-2.7, 3.95, 19.74], [-4.86, 4.58, 19.42], [-4.78, 2.4, 18.84], [-1.32, 5.58, 19.07], [-3.38, 6.08, 18.72], [-1.34, 7.75, 18.67]], "relaxed_positions_A": [[-4.08, 4.08, 6.53], [-2.04, 6.12, 6.5], [-4.08, 6.12, 8.53], [-2.04, 4.09, 8.53], [-4.08, 4.08, 10.61], [-2.04, 6.12, 10.6], [-4.08, 6.12, 12.63], [-2.03, 4.07, 12.66], [-4.07, 4.07, 14.63], [-2.08, 6.11, 14.72], [-4.25, 6.2, 16.62], [-2.33, 4.1, 17.09], [-4.08, 8.16, 6.53], [-2.04, 10.2, 6.5], [-4.08, 10.2, 8.53], [-2.04, 8.17, 8.53], [-4.08, 8.16, 10.61], [-2.04, 10.2, 10.6], [-4.07, 10.23, 12.64], [-2.03, 8.15, 12.64], [-4.12, 8.19, 14.59], [-1.98, 10.19, 14.7], [-3.99, 10.16, 16.61], [-2.19, 8.11, 16.6], [-0.0, 0.0, 6.53], [-6.12, 6.12, 6.5], [0.0, 2.04, 8.53], [-6.12, 4.09, 8.53], [-0.0, 0.0, 10.61], [-6.12, 6.12, 10.6], [-0.01, 2.05, 12.66], [-6.12, 4.08, 12.65], [-8.12, 4.09, 14.72], [-6.11, 6.13, 14.67], [0.01, 2.05, 16.7], [-5.81, 3.96, 16.93], [-0.0, 4.08, 6.53], [2.04, 6.12, 6.5], [0.0, 6.12, 8.53], [2.04, 4.09, 8.53], [-0.0, 4.08, 10.61], [2.04, 6.12, 10.6], [-0.0, 6.11, 12.66], [2.01, 4.09, 12.65], [-0.03, 4.09, 14.74], [2.04, 6.13, 14.75], [-0.13, 6.18, 16.79], [-6.03, 8.28, 16.88], [-0.0, 8.16, 6.53], [-2.04, 2.04, 6.5], [-4.08, 2.04, 8.53], [2.04, 8.17, 8.53], [-0.0, 8.16, 10.61], [-2.04, 2.04, 10.6], [0.01, 10.19, 12.64], [2.06, 8.15, 12.66], [0.03, 8.12, 14.65], [-2.04, 2.03, 14.73], [0.15, 10.06, 16.7], [2.01, 7.91, 17.12], [0.46, 8.3, 29.38], [3.15, 8.17, 29.38], [1.78, 6.5, 29.22], [-7.15, 5.85, 29.15], [-0.23, 3.62, 28.88], [-1.64, 1.97, 28.37], [-0.09, 9.42, 27.35], [1.84, 7.82, 27.31], [0.09, 0.42, 27.04], [0.63, 2.89, 26.9], [-1.96, 1.97, 25.99], [1.29, 6.57, 25.66], [0.22, 8.45, 25.08], [-0.62, 3.49, 25.15], [2.69, 8.11, 24.78], [0.67, 1.64, 24.71], [1.34, 6.39, 23.44], [-1.46, 2.17, 23.43], [1.23, 8.65, 23.03], [0.28, 3.94, 23.06], [0.6, 1.76, 22.48], [3.21, 8.23, 22.15], [0.58, 7.41, 21.31], [-2.96, 1.75, 21.19], [-0.72, 2.54, 20.98], [-6.85, 4.91, 20.57], [2.7, 8.16, 19.79], [0.55, 8.69, 19.48], [0.84, 6.48, 18.93], [-0.04, 1.75, 19.15], [-2.14, 1.98, 18.46], [0.0, 3.97, 18.17], [1.82, 4.22, 29.38], [-3.65, 8.17, 29.38], [-5.02, 6.5, 29.22], [-1.71, 9.93, 29.15], [-7.03, 3.62, 28.88], [-4.36, 10.13, 28.37], [1.27, 5.34, 27.35], [-4.95, 7.82, 27.31], [-2.63, 8.58, 27.04], [-2.09, 11.05, 26.9], [-4.68, 10.13, 25.99], [-5.51, 6.57, 25.66], [1.58, 4.37, 25.08], [-3.34, 11.65, 25.15], [-4.11, 8.11, 24.78], [-2.05, 9.79, 24.71], [-5.46, 6.38, 23.43], [-4.19, 10.34, 23.42], [-5.57, 8.64, 23.02], [-6.53, 3.96, 23.04], [-2.18, 9.97, 22.48], [-3.58, 8.23, 22.2], [-6.2, 7.34, 21.28], [2.48, 5.81, 21.18], [-3.39, 10.68, 20.78], [-1.41, 9.03, 20.71], [-4.08, 8.06, 19.89], [1.93, 4.46, 19.47], [-6.02, 6.34, 18.59], [-2.76, 9.55, 18.94], [-4.91, 10.1, 18.72], [-7.98, 4.09, 17.87], [-4.97, 4.22, 29.38], [-2.29, 4.09, 29.38], [-3.66, 2.42, 29.22], [-0.35, 5.85, 29.15], [-1.59, 7.7, 28.88], [-3.0, 6.05, 28.37], [-5.53, 5.34, 27.35], [-3.6, 3.74, 27.31], [-1.27, 4.5, 27.04], [-0.73, 6.97, 26.9], [-3.32, 6.05, 25.99], [-4.15, 2.49, 25.66], [-5.22, 4.37, 25.08], [-1.98, 7.57, 25.15], [-2.75, 4.03, 24.78], [-0.69, 5.72, 24.71], [-4.13, 2.32, 23.42], [-2.81, 6.25, 23.43], [-4.2, 4.56, 23.02], [-1.09, 8.05, 23.07], [-0.74, 5.86, 22.49], [-2.23, 4.17, 22.16], [-4.89, 3.32, 21.28], [-4.27, 5.79, 21.19], [-2.01, 6.61, 20.94], [-0.02, 4.85, 20.65], [-2.71, 3.96, 19.78], [-4.87, 4.56, 19.44], [-4.81, 2.39, 18.85], [-1.32, 5.58, 19.1], [-3.38, 6.08, 18.74], [-1.36, 7.74, 18.69]], "largest_force_eV_per_A": 0.015}, "notes_on_the_results": {"warnings": ["The joined cell has rearranged, moving an atom of Ni in Ni₃P by 1.4 Å, and another search could end elsewhere."]}, "run_times": ["structure search with the learned potential PET-MAD and D3 (156 atoms): 283 s on 16 vCPUs (AMD EPYC).", "r²SCAN+rVV10 relaxation of a slab in our DFT code, 5 runs (60 to 156 atoms): 32 to 447 s each on 16 vCPUs (AMD EPYC).", "r²SCAN+rVV10 single point of a slab in our DFT code, 5 runs (60 to 156 atoms): 14 to 393 s each on 16 vCPUs (AMD EPYC)."]}